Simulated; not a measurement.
{"formula": "BaCrO4", "space_group": "Cmcm", "property": "band gap", "method": {"name": "HSE06, without phonons or spin–orbit coupling, but for the values that name the coupling", "program": "dft", "known_error": "We have no test on chromates, and in our tests on 35 oxides of other early transition metals with wide gaps, HSE06 lay 1.0 eV above the measured edge of absorption on average."}, "notes": ["The chromate ion also absorbs light below this gap, by an excitation within the ion, so the gap is no edge of absorption.", "Coordinates of k are in the reciprocal axes of the conventional cell."], "caution": "The crystal's structure or ground state is in some doubt; see the notes after the results.", "structure": {"cell": {"a": 7.793, "b": 6.918, "c": 7.981}, "sites": [["Ba", "4c", 0, 0.1512, 0.25], ["Cr", "4c", 0, 0.6529, 0.25], ["O", "8f", 0, 0.2047, 0.5855], ["O", "8g", 0.1688, 0.5114, 0.25]], "relaxed_in": "r²SCAN", "starting_structure": "a calculated one from the Alexandria database"}, "values": {"band_gap_eV": 4.07, "gap_type": "direct", "valence_top_at": "zone-boundary point k = (1, 0, 0)", "conduction_bottom_at": "zone-boundary point k = (1, 0, 0)", "least_direct_gap_eV": 4.07, "band_gap_with_spin_orbit_eV": 4.07}, "measured": ["Measured on BaCrO4 (Pnma): band gap 2.63 eV (powder, UV-visible diffuse reflectance).", "Measured on BaCrO4 (Pnma): band gap 2.63 eV.", "Measured on BaCrO4 (Pnma): optical gap 2.63 eV (at an unstated temperature)."], "ground_state": {"method": "r²SCAN", "program": "dft", "energy_above_hull_meV_per_atom": 36, "band_gap_eV": 2.94, "magnetic_order": "none"}, "notes_on_the_results": {"notes": ["Spin–orbit coupling doesn't change the gap in r²SCAN on this structure, and so is taken not to change HSE06's.", "The remaining notes are on the crystal's structure and ground state.", "The crystal lies 36 meV per atom above another structure of this formula, one from the Materials Project in space group Pnma."]}, "run_times": {"this_property": ["HSE06 single point with band energies (12 atoms, 63 k-points, bands at 5 k-points): 14 s on 16 vCPUs (AMD EPYC).", "r²SCAN+SOC single point with band energies (12 atoms, 48 k-points, with a search for the band edges over many further k-points): 12 s on 16 vCPUs (AMD EPYC).", "Together these used 6.9 vCPU-minutes.", "Of these, the runs added for a study of the band edges with spin–orbit coupling (methods run: r²SCAN+SOC) used 3.2 vCPU-minutes.", "A calculation may also rest on runs that weren't added for it."]}}